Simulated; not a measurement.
{"formula": "YMgPd4Ga2", "space_group": "P4/mmm", "property": "orbital make-up of the electronic states", "method": {"name": "r²SCAN, with Löwdin's projections of the states", "program": "our DFT code", "known_error": "In our tests on 61 crystals, our DFT code and VASP agreed within 0.05 eV on a centre and 1 point on a share nine times in ten, but another choice of orbitals often changes a share by 10 to 60% of itself, and typically moves a centre by 0.1 eV, or by 0.3 for an early metal's d and 0.7 for a metal's p."}, "notes": ["Our DFT code projects the states on free atoms' orbitals, made orthogonal by Löwdin's method, and our own script averages over energy, so counts and shares are approximate.", "A shell's centre is the mean energy of the middle 80% of its filled states, over all its element's atoms, and its marks are the means around their 10% and 90% points. Its count includes its share of the bonds, so a formally empty shell has one too.", "Energies are from the Fermi level, and states are counted down to −12 eV, or −17 for Y 4d, Ga 4s and Ga 4p. A shell may have gaps between its marks, so its centre is a mean and needn't be a level. Weight in a distant band can pull a mark far out, and the centre too.", "Densities of states are of both spins, and are converged to about 5%, except beside narrow peaks and in dips. Those at the Fermi level are averaged over about 0.1 eV, so beside a steep edge they take in its tail.", "The rest of the states lies in shells that aren't named, such as most elements' outer s, or in no orbital, as between the atoms. Most metals' empty p shells aren't projected on, so their neighbours' counts and shares take in part of that weight.", "The d shell of Y is wide enough to take in part of the neighbours' states, so its weight in the filled states and at the Fermi level can be too high."], "values": {"filled_shells": {"Y 4d": {"electrons_per_atom": 2.0, "centre_eV": -3.26, "lower_mark_eV": -6.6, "upper_mark_eV": -0.5}, "Pd 4d": {"electrons_per_atom": 9.4, "centre_eV": -3.41, "lower_mark_eV": -4.7, "upper_mark_eV": -2.1}, "Ga 4s": {"electrons_per_atom": 1.2, "centre_eV": -6.84, "lower_mark_eV": -8.4, "upper_mark_eV": -1.8}, "Ga 4p": {"electrons_per_atom": 2.4, "centre_eV": -3.11, "lower_mark_eV": -5.5, "upper_mark_eV": -0.4}}, "states_at_the_fermi_level_per_eV_per_atom": 0.46, "mean_states_per_eV_per_atom_in_ranges_from_the_fermi_level": {"−1.5 to 0 eV": 0.37, "−0.3 to 0 eV": 0.48, "0 to 0.3 eV": 0.44, "0 to 1.5 eV": 0.37}, "shares_at_the_fermi_level_percent": {"Ga 4p": 35, "Pd 4d": 30, "Y 4d": 15, "Ga 4s": 4, "the rest": 16}, "states_at_the_fermi_level_per_eV_per_atom_of_its_element": {"Y 4d": 0.55, "Pd 4d": 0.27, "Ga 4s": 0.075, "Ga 4p": 0.65}}, "structure": {"cell": {"a": 4.514, "c": 6.439}, "sites": [["Y", "1a", 0, 0, 0], ["Mg", "1d", 0.5, 0.5, 0.5], ["Pd", "4i", 0, 0.5, 0.2704], ["Ga", "1b", 0, 0, 0.5], ["Ga", "1c", 0.5, 0.5, 0]], "relaxed_in": "r²SCAN", "starting_structure": "a calculated one from the Open Quantum Materials Database"}, "ground_state": {"method": "r²SCAN", "program": "our DFT code", "energy_above_hull_meV_per_atom": 84, "magnetic_order": "none"}, "notes_on_the_results": {"notes": ["Within 1.5 eV of the Fermi level the density of states, per eV and atom and averaged over about 0.1 eV, is highest (0.52) at −0.65 eV. Within 1.5 eV of the Fermi level it is lowest (0.19) at −1.30 eV."]}, "run_times": {"this_property": ["Our DFT code, r²SCAN single point with density of states (8 atoms, 384 k-points, 2,250-point k-mesh for the density of states): 11 s on 16 vCPUs (Intel Xeon)."]}}